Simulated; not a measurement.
{"formula": "PdAuF5", "space_group": "P-1", "property": "band gap and magnetic moments under pressure", "method": {"name": "r²SCAN, from cells of slightly less and more volume with the shape and atoms relaxed, at 0 K", "program": "dft", "known_error": "In our tests of r²SCAN on nine mostly stiff crystals without moments, the gap's dE/d ln V was on average 1.0 eV from the measured one and its dE/dP 7 meV per GPa, though a soft crystal's error per GPa can be many times that, and those tests say nothing of a magnet's slopes."}, "notes": ["The slopes leave out spin–orbit coupling, which can change them.", "The remaining notes are on the crystal's structure and ground state.", "r²SCAN can choose the wrong magnetic order, or give one to a crystal that really has none."], "caution": "Some of these results are doubtful; see the notes after them.", "structure": {"cell": {"a": 4.147, "b": 5.016, "c": 5.571, "alpha": 91.38, "beta": 101.3, "gamma": 110.84}, "sites": [["Pd", "1a", 0, 0, 0], ["Au", "1g", 0, 0.5, 0.5], ["F", "1d", 0.5, 0, 0], ["F", "2i", 0.1455, 0.3907, 0.8242], ["F", "2i", 0.2005, 0.249, 0.3603]], "relaxed_in": "r²SCAN", "starting_structure": "a calculated one, made by putting other elements into a structure from the Materials Project or the Crystallography Open Database and relaxing it with the learned potential PET-OMat"}, "values": {"gap_slope_with_pressure_meV_per_GPa": -9.1, "gap_slope_with_log_volume_eV": 0.28, "least_direct_gap_slope_with_log_volume_eV": 0.42, "log_moment_slope_with_log_volume": 0.06, "hydrostatic_bulk_modulus_GPa": 31.3}, "ground_state": {"method": "r²SCAN", "program": "dft", "energy_above_hull_meV_per_atom": 27, "band_gap_eV": 0.56, "band_gap_with_spin_orbit_eV": 0.55, "magnetic_order": "antiferromagnetic"}, "notes_on_the_results": {"notes": ["With 2% less and more volume (steps of 0.02 in ln V), and the shape and atoms relaxed, in the same magnetic order, the pressure changes by +0.68 and −0.58 GPa, which is a bulk modulus of 31.3 GPa. Each 1% of volume changes a by 0.13%, b by 0.47% and c by 0.16%, and the angles too.", "The r²SCAN gap changes by −7 meV when squeezed and by +4 meV when stretched, so dE/d ln V is 0.28 eV and dE/dP is −9.1 meV per GPa.", "The least direct gap changes by −10 meV when squeezed and by +7 meV when stretched, so its dE/d ln V is 0.42 eV and its dE/dP is −13.3 meV per GPa.", "The integral of the spin density's size, which is 0.27 μB per atom, changes by −0.14% when squeezed and by +0.12% when stretched, so d ln m/d ln V is 0.06.", "A slope of under 1 eV in the volume is within the method's error, so even its sign is unsure.", "The remaining notes are on the crystal's structure and ground state.", "Without a U, the gap in r²SCAN of a compound with moments on an open d shell can be several times too narrow."]}, "run_times": {"this_property": ["r²SCAN relaxation in a fixed cell, 11 runs (14 atoms, 192 k-points, spin-polarised): from 22 s to 42 s (both of those: 3 steps) on 16 vCPUs (AMD EPYC), summing to 5.5 min.", "r²SCAN single point with band energies, 3 runs (14 atoms, 192 k-points, bands at 80 k-points, spin-polarised): 18 to 22 s each on 16 vCPUs (AMD EPYC), summing to 60 s.", "Together these used 1.7 vCPU-hours."]}}